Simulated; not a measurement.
{"formula": "SrNiRhSb2", "space_group": "P4/nmm", "property": "phonon-limited electrical resistivity", "method": {"name": "An attempt at harmonic phonons and their coupling to the electrons by linear response in r²SCAN, without spin–orbit coupling, and then at the Boltzmann equation, whose result our own script scales to the converged plasma energy", "program": "dft", "known_error": "In our tests it gave 0.35 to 1.6 times the measured resistivities of 37 compounds, and typically 0.85 times."}, "notes": ["The remaining notes are on the crystal's structure and ground state.", "The magnetic orders were compared without spin–orbit coupling, which is strong on Rh, and can change which is lowest."], "caution": "Some of these results are doubtful; see the notes after them.", "values": {"resistivity_300K_microohm_cm": null}, "structure": {"origin_choice": 2, "cell": {"a": 4.523, "c": 10.365}, "sites": [["Sr", "2c", 0.25, 0.25, 0.249], ["Ni", "2c", 0.25, 0.25, 0.6194], ["Rh", "2a", 0.75, 0.25, 0], ["Sb", "2b", 0.75, 0.25, 0.5], ["Sb", "2c", 0.25, 0.25, 0.8657]], "relaxed_in": "r²SCAN", "starting_structure": "a calculated one from the Open Quantum Materials Database"}, "ground_state": {"method": "r²SCAN", "program": "dft", "energy_above_hull_meV_per_atom": 0, "magnetic_order": "ferromagnetic", "kind_of_order_is_decided_in_this_method": false}, "notes_on_the_results": {"notes": ["No value is given. The ground state has moments, which a run in PBEsol didn't keep, and this calculation is of the crystal without them.", "The run's numbers follow all the same. They may be far off.", "The DFT code relaxed the crystal again in r²SCAN, where its volume is 0.1% smaller. Linear response gave its harmonic phonons and their coupling to the electrons, on a mesh that stands for a supercell 13 Å wide. The electrons' smearing of 0.4 eV, with which the phonons were calculated, can hide a weak charge-density wave. For the sums over the Fermi surface, the phonons and their coupling were interpolated onto a much denser mesh.", "By the Boltzmann equation, phonons give a perfect crystal 50.6 μΩ cm at 300 K, as the inverse of its mean conductivity. It is 40.9 in the plane of a and b, and 96.1 along c.", "Carriers, in r²SCAN: a plasma energy of 3.66 eV, 1.05 states per eV per atom at the Fermi level, and a root mean square speed of 0.32 × 10⁶ m/s. The plasma energy is a root mean square over directions. It is 4.13 in the plane of a and b, and 2.45 along c. The density of states is averaged over much less than 0.1 eV, and a mean over that range differs from it.", "Scattering: λ = 0.63, and λ_tr = 0.61 with each collision counted by how much it turns the current. Half of λ_tr comes from phonons under 12.4 meV. The lifetime, by Drude's formula, is 7.24 fs.", "In μΩ cm, the resistivity is 1207 λ_tr over the square of the plasma energy in eV, times 0.97 for how fully 300 K excites the phonons, and times 0.94 for the rest: the current favours the states that scatter least, and the bands change within kT of the Fermi level. With only the temperature and the phonons' excitation changed, as in Ziman's formula, it rises by 0.350% per K at 300 K, and falls to 9.54 μΩ cm at 77 K, where that formula errs high. Half of the resistivity at 77 K comes from phonons under 10.6 meV.", "The mean free path, weighted by the current, is 4.63 nm. A square wire 8 nm wide along a, the best of three directions at right angles, would have 55.3 μΩ cm, if its walls scatter every electron diffusely. Wires in other directions may differ: in our two tests on cubic metals, they gave up to 7% more in NiAl, and about twice as much in ReO₃.", "By Drude's formula, the resistivity is scaled from the plasma energy on the Fermi surface's mesh to the converged one. The mean free path isn't scaled, and its change with the mesh isn't given. With an eighth of the points on the mesh for the Fermi surface, the resistivity comes out within 1%, and the wire's differs by under 1%. The density of states on the mesh for the Fermi surface is 4% below the converged one, so λ is probably about as much too low. The figure that is given for the states at the Fermi level is the converged one, and not the mesh's. The phonons' own mesh wasn't refined. At q = (0, 0, 0.5), q = (0.5, 0, 0.5) and q = (0.5, 0.5, 0.5) in the reciprocal axes of the cell that is given, where a distortion would double the primitive cell, the phonons are merely interpolated, so an instability there could be missed.", "The Fermi level lies on a narrow peak, where the density of states is 63% above its mean over about 0.2 eV either way. The smeared phonons don't feel that peak, and scattering would wash it out, so λ may be too high. Spin fluctuations are left out, and if they are strong here they would add to the resistivity.", "The remaining notes are on the crystal's structure and ground state.", "The magnetic order is undecided, since the lowest states are too close to rank with confidence. DFT often gives a metal weak moments that the real one lacks, so this one's may not be real."]}, "run_times": {"this_property": ["r²SCAN single point, 2 runs (10 atoms): 11 s (75 k-points) and 27 s (432 k-points) on 4 vCPUs (Intel Xeon).", "r²SCAN relaxation (10 atoms, 192 k-points, 5 steps): 12 s on 16 vCPUs (Intel Xeon).", "r²SCAN DFPT electron–phonon coupling with its ground state, Boltzmann resistivity and Eliashberg equations (10 atoms, 216 k-points, 8-point q-mesh, 4,096-point fine k- and q-mesh): 17 min on 60 vCPUs (AMD EPYC).", "Together these used 18 vCPU-hours."]}}